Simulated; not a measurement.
{"molecule": "GaH3(NMe3)", "what": "The cross section and rate for the ionisation of trihydrido(trimethylamine)gallium by electrons, with its polarisability, in the gas", "formula": "C3H12GaN", "ligands": {"NMe3": "trimethylamine"}, "about": "Each species is calculated as one molecule in vacuum, in its lowest form found. Molecules are chosen to fill series, and some have never been made.", "series": ["The ions of MH3(NMe3), in the gas", "The ions of Ga(NMe3)X3, in the gas", "The ions of GaH3L (L neutral), in the gas", "The ions of GaHₙ(NMe3), in the gas"], "method": {"structure": "The lowest form found of the neutral, a singlet, from starts that the learned potential OrbMol-v2 proposed. It was relaxed in ωB97X-D3(BJ), in PySCF.", "cross_section": "The binary-encounter-Bethe (BEB) model of Kim and Rudd (Phys. Rev. A 50, 3954), a formula with no fitted constant, on the binding and kinetic energies of Hartree–Fock orbitals from PySCF 2.15.1. Those are in def2-TZVP. The level with the largest share (100%) of the orbital that ωB97X-D3(BJ)'s ion lacks is moved to ωB97M-V's vertical ionisation energy, as is any that lies above that, and the others keep Hartree–Fock's energies, which are often too deep. The rates depend strongly on those levels, so they're rougher than the peak. It's the total over all the ions that a collision gives, but leaves out excitation followed by autoionisation. Orbitals of like energies are listed together. Atoms beyond Ne have that basis uncontracted, and SBKJC core potentials, after Huo and Kim (Chem. Phys. Lett. 319, 576). Ionisation from those cores is left out.", "on_G₀W₀'s_levels": "The same sum, on ωB97X-D3(BJ)'s orbitals in that basis, with their binding energies from PySCF's G₀W₀ (density-fitted, by analytic continuation), and with no level moved. Each estimates a band of the photoelectron spectrum, without spin–orbit coupling, though beyond about 20 eV a real band often breaks up into satellites. Levels that DFT puts deeper than 40 eV only keep DFT's energies, and are marked so. A level's make-up is Löwdin's, in the free atoms' orbitals.", "dipole_and_polarisability": "ωB97M-V without its VV10 term, in PySCF, with all electrons in x2c-TZVPPall and diffuse functions. The polarisability is the electronic part alone, from the dipole in small static fields."}, "checks_against_measurements": ["On 13 measured peak cross sections of main-group molecules (etchants, CO2 and halides of Si, Ga, Ge and Sn), BEB on Hartree–Fock's levels is off by a mean of 1.54 Å² (20.6%), and it misses the limits that were set beforehand (20% in values, 50% in their differences, and 85% of those with the right sign). Its mean signed error is -9.8%, and its largest is 3.71 Å². Its differences between related molecules are 38% off, and 10 of the 11 that are clearly not zero have the right sign. On those 13, BEB on G₀W₀'s levels is off by 22.7%, and misses the limits too. On 7 more (alcohols, oxides of nitrogen and C2H2), which are too few to judge, the two are off by 12.5% and 20.6%, or 16.1% and 19.5% with a rough value for SiMe4.", "The rates, and the cross sections away from the peak, aren't checked.", "On 240 measured photoelectron bands up to 20 eV, of 50 small closed-shell molecules with no metal (matched in order), G₀W₀ is off by a mean of 0.24 eV (1.6%) and at most 1.0 eV, which passes the limit of 3% that was set beforehand. On 58 measured first bands of closed shells, many with heavy atoms, G₀W₀ is off by a mean of 0.15 eV (1.3%) and at most 0.5 eV, which passes the limit of 3% that was set beforehand. Radicals' aren't checked.", "On 16 measured polarisabilities (of hydrides, halides, three metallocenes and OsO4), ωB97M-V is off by a mean of 0.31 Å³ (3.6%), which passes the limit of 6% that was set beforehand, as do its trends. It had no case like this one, so this counts as unchecked."], "vertical_ionisation_energy_eV": {"ωB97M-V": 9.8, "PBE0-D3(BJ)": 9.54, "r²SCAN-D4": 9.4, "B2GP-PLYP-D3(BJ)": 9.71, "CCSD(T)": 9.83}, "Hartree–Fock_orbitals_[binding_eV,kinetic_eV,electrons]": [[10.4, 20.8, 4, "moved to the ionisation energy"], [11.7, 42.3, 2], [14.6, 35.4, 4], [14.9, 29.6, 2], [15.0, 20.1, 2], [15.9, 27.9, 4], [18.1, 31.3, 4], [19.2, 26.5, 2], [23.1, 39.5, 2], [26.8, 37.7, 4], [30.4, 349.5, 10], [34.8, 48.6, 2], [121.6, 166.8, 6], [177.6, 88.6, 2], [306.8, 435.9, 6], [425.1, 601.9, 2]], "BEB_cross_section_Å²": {"10 eV": 0.068, "12 eV": 0.812, "15 eV": 2.05, "20 eV": 5.07, "30 eV": 9.67, "50 eV": 13.5, "70 eV": 14.4, "100 eV": 14.0, "200 eV": 11.3, "500 eV": 6.78, "1000 eV": 4.2}, "its_peak": {"eV": 75, "Å²": 14.4}, "BEB_rate_coefficient_for_Maxwellian_electrons_m³_per_s": {"kT = 2 eV": {"value": 3.9e-16, "with_the_methods'_highest_and_lowest_ionisation_energies": [3.8e-16, 4.9e-16]}, "kT = 3 eV": {"value": 3e-15, "with_the_methods'_highest_and_lowest_ionisation_energies": [3e-15, 3.5e-15]}, "kT = 5 eV": {"value": 1.9e-14, "with_the_methods'_highest_and_lowest_ionisation_energies": [1.9e-14, 2.1e-14]}, "kT = 10 eV": {"value": 9.8e-14, "with_the_methods'_highest_and_lowest_ionisation_energies": [9.8e-14, 1e-13]}}, "on_G₀W₀'s_levels": {"G₀W₀_levels_[binding_eV,kinetic_eV,electrons,make-up]": [[10.0, 23.0, 4, "62% H 1s, 34% Ga 4p"], [10.7, 45.5, 2, "50% N 2p, 28% H 1s"], [13.9, 35.7, 4, "51% C 2p, 29% H 1s"], [14.2, 21.9, 2, "46% H 1s, 39% Ga 4s"], [14.2, 30.3, 2, "58% C 2p, 40% H 1s"], [15.0, 28.7, 4, "60% C 2p, 35% H 1s"], [16.9, 32.6, 4, "49% C 2p, 23% H 1s"], [17.6, 26.3, 2, "39% C 2p, 27% N 2p"], [20.8, 42.5, 2, "35% H 1s, 24% C 2s"], [24.0, 119.5, 4, "35% C 2s, 25% Ga 3d"], [24.6, 278.6, 4, "76% Ga 3d"], [24.6, 344.3, 6, "97% Ga 3d"], [29.8, 47.9, 2, "44% N 2s, 24% C 2s"], [103.8, 165.7, 6, "100% Ga 3p", "DFT's"], [154.6, 87.9, 2, "99% Ga 3s", "DFT's"], [280.8, 435.5, 6, "99% C 1s", "DFT's"], [393.9, 601.4, 2, "100% N 1s", "DFT's"]], "BEB_cross_section_Å²": {"10 eV": 0.00472, "12 eV": 0.773, "15 eV": 2.17, "20 eV": 5.59, "30 eV": 10.5, "50 eV": 14.6, "70 eV": 15.4, "100 eV": 15.0, "200 eV": 12.1, "500 eV": 7.36, "1000 eV": 4.57}, "its_peak": {"eV": 74, "Å²": 15.4}, "BEB_rate_coefficient_for_Maxwellian_electrons_m³_per_s": {"kT = 2 eV": 3.8e-16, "kT = 3 eV": 3.1e-15, "kT = 5 eV": 2e-14, "kT = 10 eV": 1.1e-13}, "agreement": "Its first level, at 9.98 eV, is 2% above ωB97M-V's vertical ionisation energy without its spin–orbit shift. Its peak is 7% above that on Hartree–Fock's levels, and its rate at kT = 3 eV is 4% above theirs."}, "in_ωB97M-V": {"dipole_moment_D": 4.73, "mean_polarisability_Å³": 12.2}, "atoms_in_ωB97X-D3(BJ)_Å": "Ga 0.000 0.000 0.000; H -0.178 0.951 -1.255; H 1.355 -0.814 0.114; H -1.305 -0.663 0.606; C -0.809 2.360 1.557; N 0.360 1.469 1.492; C 0.559 0.784 2.779; C 1.565 2.225 1.118; H -0.959 2.831 0.576; H -0.666 3.143 2.323; H -1.701 1.767 1.802; H 0.750 1.512 3.588; H -0.338 0.198 3.018; H 1.414 0.099 2.695; H 1.406 2.697 0.138; H 1.791 3.004 1.868; H 2.415 1.534 1.040", "run_times": ["ωB97X-D3(BJ) relaxations of a neutral species, with its vibrations, and its single points in four functionals and with spin–orbit coupling, and its ions at that structure, its Hartree–Fock orbitals and its dipole in small fields, in PySCF (17 atoms): 520 s on 8 vCPUs (AMD EPYC).", "ωB97X-D3(BJ) single points of a neutral and its cation, with the neutral's Hartree–Fock orbitals and G0W0 levels, in PySCF (17 atoms): 118 s on 4 vCPUs (AMD EPYC)."]}